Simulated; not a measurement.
{"formula": "SrBi2Ta2O9", "space_group": "Aea2", "property": "vacancy", "of": {"defect": "Sr vacancy", "charge": 0}, "method": {"name": "r²SCAN supercell, relaxed in a fixed cell", "program": "dft", "known_error": "In 25 pure metals the vacancy's energy was 0.3 eV from the measured one on average and up to 1.1 eV off, and five vacancies other than O's in compounds with a gap were 0.2 to 1.1 eV too low; no alloy or metallic compound was checked, and of magnetic compounds only two oxides, whose O vacancies were 0.3 and 0.9 eV too high."}, "notes": ["It is in a supercell of 112 atoms that repeats every 11.2 Å.", "In the compound the chemical potential of Sr is at most its element's, and wherever it is lower, the vacancy costs less by as much.", "Only the neutral defect was calculated, though in a crystal with a gap a charged one may cost less.", "The values leave out spin–orbit coupling."], "caution": "Some of these results are doubtful; see the notes after them.", "structure": {"cell": {"a": 5.554, "b": 25.159, "c": 5.585}, "sites": [["Sr", "4a", 0, 0, 0], ["Bi", "8b", 0.0064, 0.2003, 0.1081], ["Ta", "8b", 0.0004, 0.0833, 0.5016], ["O", "4a", 0, 0, 0.4866], ["O", "8b", 0.0113, 0.158, 0.477], ["O", "8b", 0.2385, 0.424, 0.7305], ["O", "8b", 0.2406, 0.0744, 0.7507], ["O", "8b", 0.2455, 0.2501, 0.8035]], "relaxed_in": "r²SCAN", "starting_structure": "a calculated one from the Alexandria database"}, "values": {"formation_energy_with_its_atom_put_in_its_element_eV": 9.88, "the_same_with_no_atom_moved_eV": 10.54, "element_as": "fcc Sr (space group Fm-3m, ferromagnetic in r²SCAN, unlike the real metal; the moments lower that metal by about 8 meV per Sr atom)", "change_of_net_moment_muB": 2.0}, "ground_state": {"method": "r²SCAN", "program": "dft", "energy_above_hull_meV_per_atom": 5, "magnetic_order": "none"}, "notes_on_the_results": {"notes": ["Another defect let the crystal relax to a form that is 5 meV per atom lower, so the crystal is unstable at 0 K.", "Relaxing moves the nearest atoms: 12 O by 0.08 Å outwards on average.", "The crystal's gap in r²SCAN is 2.86 eV, and the vacancy leaves 2.0 holes in the valence band or near it.", "Many real oxides, nitrides and halides trap a hole on one or two anions beside a cation's vacancy, and a functional without exact exchange tends to spread it. So such a vacancy's empty levels may lie much deeper in the gap, and nothing here shows that it is a shallow acceptor.", "The vacancy is set against the supercell relaxed without it, which lies 0.06 eV under the undistorted crystal. A learned potential (PET-OMat) gave DFT its first guess, and found no other low minimum by pushing the atoms around this vacancy. Four further starting structures for DFT had a new bond between two of the vacancy's anions. Those gave no clearly lower form. Also relaxed: the same site from a starting structure with bonded anions, 0.04 eV higher (its largest move is O's 1.32 Å and its shortest new contact is O–O at 1.49 Å); the same site from a starting structure with bonded anions, 0.10 eV higher (its largest move is O's 1.31 Å and its shortest new contact is O–O at 1.49 Å); the same site from a starting structure with bonded anions, 0.12 eV higher (its largest move is O's 1.09 Å and its shortest new contact is O–O at 1.50 Å); the same site from a starting structure with bonded anions, 0.27 eV higher.", "The remaining notes are on the crystal's structure and ground state.", "The crystal lies 5 meV per atom above another structure of this formula, a measured one (COD 1525918) in space group Cmc2_1.", "Without spin–orbit coupling, a wide gap in r²SCAN of an oxide of Bi is typically within about 10% of the measured edge of absorption."]}, "run_times": {"this_property": ["The learned potential PET-OMat, relaxations of a supercell with a vacancy (111 atoms, 1 defect position): 3.7 min on 16 vCPUs (Intel Xeon).", "r²SCAN relaxation in a fixed cell, 7 runs (5 k-points): from 72 s (111 atoms, 6 steps) to 3.1 min (111 atoms, spin-polarised, 6 steps) on 16 vCPUs (AMD EPYC), summing to 15 min.", "r²SCAN single point, 18 runs: from 59 s (111 atoms, 5 k-points, spin-polarised) to 3.0 min (111 atoms, 12 k-points, spin-polarised) on 16 vCPUs (AMD EPYC), summing to 26 min.", "r²SCAN single point, 2 runs (28 atoms): 28 s (20 k-points) and 47 s (48 k-points) on 4 vCPUs (AMD EPYC).", "Together these used 12 vCPU-hours.", "Its runs, timed or not, include those on the perfect crystal, but not any shared ones behind its element's energy."]}}